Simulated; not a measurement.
{"formula": "La2Ni15Al2", "space_group": "R-3m", "property": "relaxed structure and formation energy", "method": {"name": "r²SCAN", "program": "dft", "known_error": "On magnetic metals in our tests, it missed measured formation enthalpies by 0.08 eV per atom and volumes by 2% on average. Its competing phases and elements may have used any of our builds. Put on one zero, their energies agreed within 0.13 meV per atom in nine of ten, but about one magnetic run in fifty ended in another state."}, "notes": ["A learned potential took the relaxation's first steps, and DFT finished it. No distortion of lower symmetry was looked for, except any that an order of spins or orbitals brings, so the crystal may be unstable against one.", "The hull is built from a list of measured and predicted phases of these elements, in the same method. Most of those were relaxed by a learned potential and then loosely by DFT, which in a few left the potential's cell as it was.", "In our tests the cohesive energies of 22 transition metals missed by 0.4 eV per atom on average, and a compound carries its elements' errors in proportion.", "The states at the Fermi level are averaged over about 0.1 eV.", "A label such as Ni1 counts that element's sites, in the structure's order.", "The formation energy is relative to double hcp La, ferromagnetic fcc Ni and fcc Al.", "Our list of phases has no other structure of this formula, so none was compared."], "caution": "Some of these results are doubtful; see the notes after them.", "structure": {"cell": {"a": 8.351, "c": 12.322}, "sites": [["La", "6c", 0, 0, 0.3518], ["Ni", "9d", 0.5, 0, 0.5], ["Ni", "18f", 0.2875, 0, 0], ["Ni", "18h", 0.1626, 0.8374, 0.1768], ["Al", "6c", 0, 0, 0.1023]], "relaxed_in": "r²SCAN", "before_relaxation": {"source": "a calculated one from the Alexandria database", "space_group": "R-3m", "cell": {"a": 8.399, "c": 12.462}, "sites": [["La", "6c", 0, 0, 0.3506], ["Ni", "9d", 0.5, 0, 0.5], ["Ni", "18f", 0.2888, 0, 0], ["Ni", "18h", 0.163, 0.837, 0.1786], ["Al", "6c", 0, 0, 0.1018]]}}, "values": {"formation_energy_eV_per_atom": -0.24, "energy_above_hull_meV_per_atom": 79, "cohesive_energy_eV_per_atom": 4.71, "band_gap_eV": 0.0, "states_at_fermi_level_per_eV_per_atom": 0.85, "unenhanced_sommerfeld_coefficient_mJ_per_K2_per_mol_of_atoms": 2.01, "density_g_per_cm3": 8.11, "volume_Å3_per_atom": 13.06, "magnetic_order": "ferromagnetic", "kind_of_order_is_decided_in_this_method": true, "net_moment_μB_per_formula_unit": 5.63, "dimensions_of_bonding": 3, "is_polar": false, "nearest_neighbours_Å": {"Ni–Ni": 2.39, "Al–Al": 2.52, "La–Ni": 3.0}, "neighbours": {"La": "18 Ni at 3.00 to 3.32 Å, 1 Al at 3.07 Å and 1 La at 3.65 Å", "Ni1": "8 Ni (4 at 2.39 and 4 at 2.40 Å), 2 Al at 2.54 Å and 2 La at 3.32 Å [icosahedron]", "Ni2": "8 Ni (4 at 2.40, 2 at 2.50 and 2 at 2.62 Å), 2 Al at 2.71 Å and 2 La at 3.00 Å [distorted icosahedron]", "Ni3": "8 Ni at 2.39 to 2.62 Å, 1 Al at 2.53 Å and 3 La (1 at 3.00, 1 at 3.15 and 1 at 3.19 Å) [distorted icosahedron]", "Al": "1 Al at 2.52 Å, 12 Ni (3 at 2.53, 3 at 2.54 and 6 at 2.71 Å) and 1 La at 3.07 Å"}, "lowest_mixture_of_other_formulas": [{"formula": "LaNi5", "space_group": "P6/mmm", "share_of_atoms": 0.553, "formation_energy_eV_per_atom": -0.235, "structure_is_from": "the Materials Project"}, {"formula": "Ni3Al", "space_group": "Pm-3m", "share_of_atoms": 0.368, "formation_energy_eV_per_atom": -0.424, "structure_is_from": "the Materials Project"}, {"formula": "LaNi4Al", "space_group": "Cmmm", "share_of_atoms": 0.079, "formation_energy_eV_per_atom": -0.419, "structure_is_from": "the Materials Project"}], "energy_above_that_mixture_meV_per_atom": 79}, "notes_on_the_results": {"notes": ["DFT often gives a metal weak moments that the real one lacks, so this one's may not be real."]}, "run_times": {"relaxation_and_ground_state": ["The learned potential PET-OMat, first guess at the structure, which DFT may not use (19 atoms): 9 s on 4 vCPUs (Intel Xeon).", "r²SCAN single point, 2 runs (19 atoms): 27 s (175 k-points, light settings) and 36 s (50 k-points, spin-polarised) on 4 vCPUs (Intel Xeon).", "r²SCAN single point, 14 runs (spin-polarised): from 14 s to 2.2 min (both of those: 19 atoms, 175 k-points, light settings) on 16 vCPUs (Intel Xeon), summing to 12 min.", "r²SCAN relaxation, 2 runs (spin-polarised): 22 s (19 atoms, 175 k-points, 6 steps) and 2.1 min (38 atoms, 108 k-points, 5 steps) on 16 vCPUs.", "r²SCAN single point with band energies (19 atoms, 400 k-points, bands at 110 k-points, spin-polarised): 41 s on 16 vCPUs (Intel Xeon).", "Together these used 4.0 vCPU-hours."]}}